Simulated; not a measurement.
{"step": "Ir(CH2CHCH2)(CO)3* + O* → Ir(CH2CCH2)(CO)3* + OH*", "covered_by": "O*, 14 in the cell, or 7.7 a nm²", "face": "Ir(211)", "about": "Part of a network of reactions for the thermal atomic layer deposition of Ir on itself. The slab was cut from the crystal at rev-vdW-DF2's lattice (a = 3.859 Å), and is 8.5 Å thick, with its lowest 50% of atoms held. It has (111) terraces three atoms wide, between (100) steps. In rev-vdW-DF2's tests of this slab with Cl, CO and an adatom, a finer k-mesh than the energies' moved an energy of adsorption by up to 0.008 eV (0.4%), a wider cell (where the site was the same) by 0.009 eV (0.5%), and more held layers by 0.02 eV (1.2%), where the percentages are of those energies' mean size.", "method": "Plane-wave PAW DFT in our DFT code. rev-vdW-DF2 made the structures and vibrations, from starts that learned potentials proposed, and r²SCAN+rVV10, optB88-vdW and RPBE are single points on those structures. optB88-vdW is close kin to rev-vdW-DF2, so their agreement shows little. RPBE has no dispersion, so it binds large fragments too weakly, to the slab and to each other. A star marks what is adsorbed. Energies are electronic, with no zero-point energy unless they say so. PET-MAD ran with D3 dispersion. The slab is Ir120, with its lowest 60 atoms held, in a cell of 1.82 nm² by 25 Å, with a dipole correction. Its k-mesh is 2×2 shifted for structures and 2×2 shifted for energies, which are extrapolated from a Gaussian smearing of 0.2 eV. Each energy had a search for lower electronic states. rev-vdW-DF2's also tested for a magnet, and the other methods have spin only where it found one. In a bond or a structure the slab's atoms are marked (s) and the layer's (l), and z is from the slab's highest atom under the layer alone. Atoms count as bonded within 1.22 times the sum of their covalent radii plus 0.1 Å, and hollows of different stacking aren't told apart. Wavenumbers are with the slab held still, so by the reduced mass the stretch of a bond to one of its atoms is too low, by up to about half where that atom is much the lighter. The layer is held still too, so the stretch of a heavy atom's bond to one of its light atoms can be several times too low. The layer's copies are spectators, and whatever the equation names is added to them. Every structure has that same count, which stay whole on the slab but are arranged anew, and its energy is taken against the layer alone, as its own search arranged it, which needn't be the lowest way. What is added can squeeze the spectators into the rest of a small cell, which can cost more than on a wide face at this coverage. Only a metal atom that is added, bare or in a complex, may bond to spectators, and not if one of its ligands is their like. Any other bond to one counts as another species, and so as another step. Whether such a layer would form, or last at a process's temperature, isn't tested here. Each reactant and product is at its lowest found, in a cell of its own with the whole layer. But Ir(CH2CHCH2)(CO)3* was sought by landing the free molecule, so a lower form may lie behind a barrier. A path may pass through such a form, and the values still count from the given one.", "the_layer_alone_in_rev-vdW-DF2": {"copies_by_their_bonds": {"O to 2 Ir": 10, "O to 3 Ir": 4}}, "search": "The learned potential PET-MAD began 18 scans and 40 guesses with the bonds half made, tried tops in 64 further arrangements of the spectators, and refined the lowest. DFT tried 3 of its lowest paths, and a lower one may exist. Moves between sites, of the spectators too, are taken to be faster than the step.", "known_errors": ["Against 15 barriers of small molecules on Ru, Rh, Ir and NiAl, derived from measurements (three are those of functionals that match molecular beams, one of them RPBE), the mean absolute error was 0.41 eV (46% of the mean size) in rev-vdW-DF2, 0.50 (55%) in r²SCAN+rVV10, 0.35 (39%) in optB88-vdW and 0.16 (18%) in RPBE. On average rev-vdW-DF2 put the 7 from the gas 0.56 eV (77%) too low, the 5 splittings on the surface 0.29 eV (31%) too low and the 3 recombinations 0.28 eV (22%) too high. In rev-vdW-DF2, 29 differences between them of over 0.2 eV (0.87 on average) were 58% off, and 86% had the right sign. So rev-vdW-DF2 missed our pass mark (0.2 eV and 25%, with differences under 50% off and 85% right in sign). RPBE met it. Trends between faces are barely tested. No measured case had a halogen, a precursor or a large ligand, or was on Mo or a silicide.", "In all 26 whole reactions that were checked against tabulated enthalpies (of metal halides, carbonyls and RuO₄), all four methods put the way from the gaseous precursor to the film too far uphill, by a mean 1.6 to 1.9 eV a molecule (47% to 57% of the mean size). Their spread doesn't show this error, and how it's shared among the steps is unknown.", "That check is of clean faces. Among spectators only two values were checked, water's binding among O on Ru and CO's barrier to burning among O on Rh (with 0.44 of a layer, against the measured 0.5), and the mean absolute error was 0.18 eV (20% of the mean size) in rev-vdW-DF2, 0.33 (37%) in r²SCAN+rVV10, 0.18 (21%) in optB88-vdW and 0.27 (30%) in RPBE. These are too few for a pass.", "A lower arrangement may exist. A fragment that is no step's reactant has seldom had such a start.", "Of 161 random states and tops on covered faces, a search twice as long from another seed found one lower by over 0.1 eV for 29 (18%), by 1.12 eV at most, and only a higher one for 25. It found one for 1 of the 2 that had none.", "In 14 random cases with no spin in the narrower cells, VASP's r²SCAN+rVV10 gave the saddles' heights over their two ends within 0.008 eV of this program's on average (1.0% of their mean size), and 0.04 eV at worst."], "outcome": "The top is a saddle that was converged on DFT's forces, with a negative curvature along its mode. DFT relaxations from its two sides gave the structures before and after it. Those could stop at 0.05 eV/Å, so either may be a shelf and no true minimum.", "top_above_the_reactants_eV": {"covered": {"rev-vdW-DF2": 1.87, "r²SCAN+rVV10": 1.78, "optB88-vdW": 2.06, "RPBE": 2.6, "range": "0.82 eV, 39% of their mean size (0.28 eV without RPBE)"}}, "rates": {"about": "By transition-state theory, at kT/h over the highest in free energy of the top and the two sides, with no tunnelling, diffusion or count of equivalent paths. Where two fragments meet, a constant is per site, and is to be multiplied by both coverages. The adsorbate's atoms vibrate harmonically on a rigid slab, with imaginary modes and those under 50 cm⁻¹ raised to that, which understates the entropy of what is loosely bound. They leave out the layer's own vibrations and the entropy of its arrangements. The products apart have no energy here, so no rise to them is counted.", "°C": [200, 300, 400], "forward": {"rev-vdW-DF2_zero_point_change_to_the_top_eV": -0.18, "rev-vdW-DF2_prefactor_over_the_top_at_300_°C_per_s": "1.5e+12", "log10_rate_constant_per_s": {"rev-vdW-DF2": [-5.8, -2.6, -0.4], "r²SCAN+rVV10": [-4.9, -1.9, 0.2], "optB88-vdW": [-7.9, -4.4, -1.9], "RPBE": [-13.6, -9.1, -5.9], "range": [8.7, 7.2, 6.1], "range_without_RPBE": [3.0, 2.5, 2.1]}}}, "in_rev-vdW-DF2": {"apart": {"Ir(CH2CHCH2)(CO)3*": "Ir to 4 Ir; C to 1 Ir (×4)", "O*": "O to 3 Ir"}, "along_the_path": {"before": {"eV_against_the_top_on_the_structures_mesh": -0.86, "parting_C5–H6_Å": 1.11, "forming_H6–O16_Å": 2.64, "bonded": "Ir to 5 Ir; C to 1 Ir (×5); O to 2 Ir"}, "top": {"eV_against_the_top_on_the_structures_mesh": 0.0, "parting_C5–H6_Å": 1.34, "forming_H6–O16_Å": 1.36, "bonded": "Ir to 5 Ir; C to 1 Ir (×5); O to 2 Ir"}, "after": {"eV_against_the_top_on_the_structures_mesh": -1.28, "parting_C5–H6_Å": 3.71, "forming_H6–O16_Å": 0.98, "bonded": "Ir to 5 Ir; C to 1 Ir (×5); O to 2 Ir"}}, "at_the_top": {"bonds_to_the_slab_Å": {"Ir1–Ir(s)": [2.72, 2.73, 2.81, 2.96, 2.98], "C5–Ir(s)": [2.09], "C7–Ir(s)": [2.25], "C10–Ir(s)": [2.03], "C12–Ir(s)": [2.06], "C14–Ir(s)": [2.0], "O16–Ir(s)": [2.01, 2.03]}, "own_bonds_Å": {"Ir1–C2": 2.18, "C2–C5": 1.47, "C5–H6": 1.34, "C5–C7": 1.47, "Ir1–C10": 2.06, "C10–O11": 1.17, "Ir1–C12": 2.03, "C12–O13": 1.18, "Ir1–C14": 2.08, "C14–O15": 1.18}, "bader_charge_e": -0.77, "bader_charges_e": {"Ir1": 0.44, "C2": -0.1, "C5": -0.27, "C7": -0.1, "C10": 0.86, "O11": -1.02, "C12": 0.83, "O13": -1.04, "C14": 0.83, "O15": -1.04, "O16": -0.78}, "work_function_eV": {"the_layer_alone": 6.82, "with_it": 6.52}, "wavenumbers_cm-1": "1525i 57 75 94 103 118 132 208 217 220 222 243 264 298 332 357 365 374 389 410 418 424 442 453 468 485 496 549 594 680 848 896 981 1049 1075 1092 1162 1203 1284 1370 1444 1799 1827 1849 2959 2991 3021 3062", "to_the_nearest_spectators_Å": ["H9–O(l) 2.16", "O16–O(l) 2.72", "O16–O(l) 2.80"]}}, "notes": ["Some of the clean face's values are from a cell of another width.", "The clean face's top is no saddle."], "doubts": ["Some of these results are doubtful; see the notes after them."], "notes_on_the_results": {"doubts": ["In rev-vdW-DF2 1 of 6 starts of Ir(CH2CHCH2)(CO)3* didn't stay as they were. The lowest of those became Ir(CH2CHCH2)(CO)2* + CO*, 1.41 eV below the given state, which may be short-lived.", "On PET-MAD 10 of 56 starts of Ir(CH2CHCH2)(CO)3* broke up, so it may split where it reaches the slab, as most of those starts put it in a ready hole in the layer. Its state is only the lowest that stayed whole.", "In rev-vdW-DF2 2 of 6 starts of Ir(CH2CHCH2)(CO)3* on the clean face didn't stay as they were. The lowest of those became Ir(CH2CHCH2)(CO)* + 2 CO*, 1.50 eV below the given state, which may be short-lived.", "On PET-MAD 45 of 112 starts of Ir(CH2CHCH2)(CO)3* on the clean face broke up, so it may split as it lands. Its state is only the lowest that stayed whole."]}, "run_times": ["a search for a fragment's layers with the learned potential PET-MAD (158 atoms): 4,424 s on 16 vCPUs (AMD EPYC).", "anneals by molecular dynamics, and relaxations with a learned potential, and not DFT (134 atoms): 85 s on one shared H100.", "relaxations with a learned potential, and not DFT (134 atoms): 1 s on one shared H100.", "rev-vdW-DF2 relaxation of a slab in our DFT code, 4 runs (134 atoms): 183 to 268 s each on 16 vCPUs (AMD EPYC, Intel Xeon).", "rev-vdW-DF2 single point on a slab in our DFT code, with a search for lower electronic states, 3 runs (134 to 150 atoms): 117 to 911 s each on 16 vCPUs (AMD EPYC, Intel Xeon).", "a search for a fragment's poses with the learned potential PET-MAD (135 atoms): 3,996 s on 16 vCPUs (Intel Xeon).", "a search for a step's saddles with the learned potential PET-MAD, 2 runs (136 to 150 atoms): 3,729 to 4,959 s each on 16 vCPUs (Intel Xeon).", "a search for a fragment's poses among spectators with the learned potential PET-MAD (149 atoms): 1,717 s on 16 vCPUs (Intel Xeon).", "rev-vdW-DF2 search for a saddle and its ends in our DFT code, with the learned potential PET-MAD choosing the steps (150 atoms): 4,731 s on 16 vCPUs (Intel Xeon).", "r²SCAN+rVV10 single point on a slab in our DFT code, with a search for lower electronic states, 2 runs (134 to 150 atoms): 490 to 521 s each on 16 vCPUs (Intel Xeon).", "optB88-vdW single point on a slab in our DFT code, with a search for lower electronic states, 2 runs (134 to 150 atoms): 141 to 153 s each on 16 vCPUs (AMD EPYC, Intel Xeon).", "RPBE single point on a slab in our DFT code, with a search for lower electronic states, 2 runs (134 to 150 atoms): 170 to 177 s each on 16 vCPUs (Intel Xeon).", "rev-vdW-DF2 force constants of an adsorbate by finite differences in our DFT code, 3 runs (150 atoms): 1,456 to 3,688 s each on 16 vCPUs (AMD EPYC, Intel Xeon)."]}